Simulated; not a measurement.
{"formula": "Zn", "space_group": "C2/m", "property": "electric field gradients and quadrupole couplings", "method": {"name": "r²SCAN", "program": "dft", "known_error": "In our tests on 74 crystals, 83 quadrupole couplings of various elements lay typically 10% from the measured ones, and within 25% four times in five, though small ones can be far off."}, "notes": ["The gradients are for atoms at rest. Vzz is the tensor's principal value of largest size. A coupling is the size of eQVzz/h, for the isotope's tabulated quadrupole moment Q (Stone, IAEA, INDC(NDS)-0833, 2021). A site's number counts its element's sites in the structure's order."], "values": {"sites": {"Zn1": {"Vzz_1e21_V_per_m2": 5.15, "asymmetry": 0.04, "Vzz_axis": "at 86° to its shortest bond (to Zn)", "isotope": "67Zn", "quadrupole_coupling_size_MHz": 15.2, "highest_NQR_line_MHz": 4.56}, "Zn2": {"Vzz_1e21_V_per_m2": 3.49, "asymmetry": 0.08, "Vzz_axis": "along a", "isotope": "67Zn", "quadrupole_coupling_size_MHz": 10.3, "highest_NQR_line_MHz": 3.08}}}, "structure": {"cell": {"a": 5.131, "b": 2.638, "c": 6.817, "beta": 110.23}, "sites": [["Zn", "2a", 0, 0, 0], ["Zn", "4i", 0.2388, 0, 0.6636]], "relaxed_in": "r²SCAN", "starting_structure": "a calculated one from the Alexandria database"}, "ground_state": {"method": "r²SCAN", "program": "dft", "energy_above_hull_meV_per_atom": 11, "magnetic_order": "none"}, "notes_on_the_results": {"notes": ["The remaining notes are on the crystal's structure and ground state.", "Another structure of this formula, a measured one (COD 9008522) in space group P6_3/mmc, lies 11 meV per atom below the crystal."]}, "run_times": {"this_property": ["r²SCAN single point with electric field gradients, 2 runs (3 atoms): 15 s (10,240 k-points) and 26 s (24,696 k-points) on 16 vCPUs (AMD EPYC)."]}}